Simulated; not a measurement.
{"formula": "Bi2O3", "space_group": "P2_1/c", "property": "relaxed structure and ground state", "method": {"name": "r²SCAN", "program": "VASP 6.6.1", "in_general": "The crystal is relaxed with density functional theory in VASP, a plane-wave PAW code, using r²SCAN, a meta-GGA functional, with spin. DFT starts from a learned potential's guess (PET-MAD or PET-OMat) where that lies near the starting structure, and from the starting structure too where the guess goes far. A few collinear magnetic orders are tried wherever a moment survives, and the relaxation keeps the starting symmetry unless such an order lowers it. All this is at 0 K, for perfectly ordered crystals, without zero-point energy, spin–orbit coupling, a Hubbard U or long-range dispersion forces. VASP gives the energies, forces and stresses, and our own optimiser moves the atoms and the cell, with the stress corrected for the finite cutoff.", "caveats": ["Spin–orbit coupling, which is left out, may narrow this gap. In our tests on 266 insulators with bismuth, pooled over methods from PBE and r²SCAN to hybrids and G₀W₀, it took 0.45 eV off the gap in the median, and up to 1.7."]}, "structure": {"cell": {"a": 5.877, "b": 8.211, "c": 7.512, "beta": 112.89}, "sites": [["Bi", "4e", 0.024, 0.1828, 0.3629], ["Bi", "4e", 0.4592, 0.5421, 0.723], ["O", "4e", 0.2316, 0.5291, 0.9905], ["O", "4e", 0.2653, 0.5483, 0.3734], ["O", "4e", 0.2771, 0.1972, 0.2084]], "relaxed_in": "r²SCAN", "starting_structure": "a measured one from the Crystallography Open Database", "before_relaxation": {"space_group": "P2_1/c", "cell": {"a": 5.844, "b": 8.157, "c": 7.503, "beta": 112.97}, "sites": [["Bi", "4e", 0.0227, 0.1837, 0.3615], ["Bi", "4e", 0.4599, 0.5426, 0.7238], ["O", "4e", 0.232, 0.5283, 0.9894], ["O", "4e", 0.2649, 0.5477, 0.3728], ["O", "4e", 0.2771, 0.1957, 0.2074]]}}, "values": {"volume_Å3_per_atom": 16.7, "density_g_per_cm3": 9.27, "formation_energy_eV_per_atom": -1.282, "cohesive_energy_eV_per_atom": 3.87, "band_gap_eV": 2.73, "least_direct_gap_eV": 2.94, "magnetic_order": "none"}, "measured": ["Measured at an unlisted temperature: a = 5.844 Å, b = 8.157 Å, c = 7.503 Å and β = 112.97° (Ivanov et al., Powder Diffraction 16, 227, 2001; COD 1526458). The relaxed volume is 1.4% larger. In the measured cell, the relaxed fractional coordinates put every atom within 0.02 Å of its measured place."], "notes_on_the_results": {"notes": ["Relaxed Bi₂O₃: space group P2_1/c, 20 atoms in the primitive cell, 16.70 Å³ per atom, 9.27 g/cm³", "Neighbours: Bi1 has 5 O (3 at 2.13 to 2.22 and 2 at 2.52 to 2.63 Å). Bi2 has 6 O at 2.15 to 2.82 Å. O1 has 4 Bi at 2.13 to 2.82 Å. O2 has 3 Bi (1 at 2.15, 1 at 2.22 and 1 at 2.42 Å). O3 has 4 Bi (2 at 2.22, 1 at 2.57 and 1 at 2.63 Å, the nearest two 110° apart). The shortest Bi–Bi distance is 3.49 Å.", "Formation energy: −1.282 eV per atom, from rhombohedral Bi (space group R-3m) and O₂ molecules.", "Cohesive energy: 3.87 eV per atom, from free atoms. The elements' own are Bi 2.27, O 2.81. These all leave out spin–orbit coupling, which usually lowers a free atom's energy more than a bound one's, and so would probably lower the crystal's cohesive energy by up to about 0.37 eV per atom.", "Magnetism: no moments survive from a start with parallel spins.", "Band gap (r²SCAN): 2.73 eV, indirect, from a point near k = (0.14, 0, −0.52) to Γ. The least direct gap is 2.94 eV, at a point near k = (0.26, 0, 0.28). Spin–orbit coupling, which is left out, may narrow this gap. In our tests on 266 insulators with bismuth, pooled over methods from PBE and r²SCAN to hybrids and G₀W₀, it took 0.45 eV off the gap in the median, and up to 1.7. Here k is in the reciprocal axes of the conventional cell."]}, "run_times": {"this_calculation": ["VASP, r²SCAN single point (20 atoms, 20 k-points, spin-polarised, light settings): 9.6 min on 4 vCPUs (AMD EPYC).", "VASP, r²SCAN single point (20 atoms, 60 k-points): 4.8 min on 16 vCPUs (AMD EPYC).", "The learned potential PET-OMat, finite-difference Hessian to precondition DFT's relaxation (20 atoms): 9 s on 4 vCPUs (AMD EPYC).", "VASP, r²SCAN relaxation (20 atoms, 20 k-points, 4 steps): 7.2 min on 16 vCPUs (Intel Xeon).", "VASP, r²SCAN single point with band energies (20 atoms, 36 k-points, bands at 145 k-points): 17 min on 16 vCPUs (AMD EPYC).", "Together these used 8.4 vCPU-hours."]}}